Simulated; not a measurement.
{"formula": "Rh3Zn3Sb", "space_group": "R-3m", "property": "optical response and colour of a metal", "method": {"name": "r²SCAN", "program": "dft", "known_error": "In our tests on 21 metals, its reflectance near 633 nm missed the measured one by 4 percentage points in the median, but by 19 to 28 in copper, TiN and AuAl₂, and in an earlier test by 38 in VN."}, "notes": ["The spectrum is that of independent particles, without local fields or spin–orbit coupling. The free electrons' damping isn't calculated, but taken as 0.1 eV. The transitions between bands are smeared by 0.1 eV, and their lifetimes, which would smooth peaks and dips, are left out.", "A reflectance is a flat surface's at normal incidence, and the colour is that of its mirror reflection in daylight. They and ε are means over polarisations. The film is free-standing and has that mean ε, and the sunlight is AM1.5G. The sphere is far smaller than the wavelength, and a value for a range is a mean over photon energy.", "The lowest plasmon is taken as the first energy at which ε₁ rises through zero with an ε₂ under 2, or under 5 if that zero is sharp. The strongest peak of energy loss can lie far higher. Over 8 eV ε₁ often grazes zero, so the plasmon can be many eV wide, and another zero could have counted. Its energy hasn't been tested against measurement."], "structure": {"cell": {"a": 8.561, "c": 5.2}, "sites": [["Rh", "9d", 0.5, 0, 0.5], ["Zn", "9e", 0.5, 0, 0], ["Sb", "3a", 0, 0, 0]], "relaxed_in": "r²SCAN", "starting_structure": "a calculated one from the Alexandria database"}, "values": {"unscreened_plasma_energy_of_free_electrons_eV": 3.73, "least_unscreened_plasma_energy_over_polarisations_eV": 3.65, "polarisation_of_plasmon_and_onset": "none, as they are those of the mean ε", "lowest_plasmon_eV": 13.92, "interband_onset_eV": null, "reflectance_percent": {"450 nm": 54, "550 nm": 60, "633 nm": 64, "650 nm": 64}, "permittivity_at_633_nm": {"ε1": -8.8, "ε2": 20}, "interband_ε2": {"0.5 eV": 45, "0.75 eV": 30, "1 eV": 38, "1.25 eV": 31, "1.5 eV": 31, "2 eV": 19, "3 eV": 7.5, "5 eV": 6.9}, "plasmonic_quality_−ε1/ε2_at_633_nm": 0.43, "colour_CIELAB": {"L*": 82, "a*": -1, "b*": 6, "C*": 6}, "sunlight_absorbed_by_an_opaque_piece_percent": 40, "daylight_through_a_10_nm_film_percent": 25, "width_of_hyperbolic_range_eV": 0.0, "absorption_of_a_small_sphere_in_water_um2_per_um3": {"400 to 700 nm": 23, "700 to 1350 nm": 4.3}, "mean_interband_ε2_from_800_to_2500_nm": 34}, "ground_state": {"method": "r²SCAN", "program": "dft", "energy_above_hull_meV_per_atom": 70, "magnetic_order": "none"}, "notes_on_the_results": {"notes": ["The free electrons' plasma energy is 3.73 eV (3.7 across c and 3.9 along c). The mean ε₁ first rises through zero at 0.77 eV, but with an ε₂ of 33 that is too damped to count as a plasmon. The lowest zero that is sharp, or has little loss, is the plasmon at 13.92 eV.", "Up to 8 eV, the mean ε₂ of the transitions between bands has a local peak of 9.1 at 5.7 eV. It is already over 1 at 0.3 eV, the lowest energy that is looked at, so no onset is given. A clear window, in which it stays under 1 just above the plasmon, is looked for only where the plasmon lies under 5 eV.", "Between 0.5 and 5 eV, a small sphere of it in water absorbs with its most prominent peak at 3.36 eV, where its cross-section for each volume is 49 μm² per μm³ and ε is −0.88 + 5.9i. The sphere's plasmon needs ε₁ near −3.5 and a small ε₂.", "From 6.31 eV to 8 eV, the highest that is looked at, ε₁ is negative for one polarisation and positive for another, and that is the widest of several such stretches. But to count as hyperbolic it has to be larger in size than ε₂ in both, and no such range is 0.05 eV wide. Within that stretch it comes nearest at 7.78 eV, where ε is −0.89 + 6.2i across c and 0.90 + 5.9i along c."]}, "run_times": {"this_property": ["r²SCAN single point with independent-particle optics (7 atoms, 500 k-points, 103 bands, k·p interpolation between the k-points): 62 s on 4 vCPUs (AMD EPYC)."]}}